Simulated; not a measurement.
{"subject": "Diffusion of Ge in place of Si, with one Si vacancy, along the (011) twin boundary of NiSi (MnP type)", "series": ["Vacancies, alone or with a guest, diffusing along the (011) twin boundary of NiSi (MnP type), in which the moving element changes", "Diffusion of Ge in place of Si, with one Si vacancy, along grain boundaries of NiSi (MnP type), in which the boundary changes"], "method": "Plane-wave PAW r²SCAN, at a cutoff of 480 eV, with no spin–orbit coupling, zero-point energy, tunnelling or entropy. The periodic cell has 160 sites and one defect, 8.3 Å from its images. Its size is fixed, as are the atoms at its second boundary, 14.4 Å away. The perfect crystal's cell has 96 sites, and meshes that are about as dense. A learned potential proposed the defect's forms and the hops between them, some of several atoms at once, within about 4.5 Å of the boundary. An optimiser of ours then relaxed on r²SCAN's forces the forms that might be lowest, and the forms and saddles of the lowest routes, aiming at 0.03 eV/Å, on 6 k-points and with a Gaussian smearing of 0.25 eV. Those runs had no spin. It passed by those of the host's hops that the potential, corrected by the case's DFT results, put about 0.3 eV or more under their route's top. Hops in which atoms pass from site to site in a ring round the cell, or that take an antisite about half its width from the rest of the defect, were left out. Each relaxed hop was traced from end to end, in steps that move no atom by more than about 1 Å, so a short one may have no points but its ends and its top. No frequencies were calculated. Each energy is a single point on 31 k-points, with a search for lower electronic states, extrapolated from a smearing of 0.15 eV. There the program solves a few k-points and interpolates to the rest, and the search's trials take a coarser mesh. The other methods are such single points on r²SCAN's deciding structures, on 31 k-points, scaled to their own volume of NiSi: PBEsol (360 eV, lengths × 0.9978) and RPBE (360 eV, lengths × 1.0162). Lengths, charges and moments are r²SCAN's. A route is a chain of hops that carries Ge on without end, at least partly along the named direction, and its migration barrier is its highest point over that defect's lowest form. A guest and its vacancy or extra atom travel together, within about half the cell's width, so routes on which they part are left out. Of the host's atoms only Si was sent from site to site, so forms and routes with antisites weren't sought, though any that turned up count. They could raise or lower the barrier. Each migration barrier counts from the lowest state in its own cell, so where the boundary binds the mover it can have a higher one than the crystal and still carry more.", "known_errors": "In random cases without a gap, a second search, twice as hard and on another potential, changed the easiest direction's value by 0.03 eV on average (2% of the mean value), and by over 0.1 eV in 4 of 32, and the other direction's by 0.02 eV on average (1% of the mean value), and by over 0.1 eV in 3 of 32. In tests, mostly of metals' grain boundaries, a new search in a cell of about twice the area changed the easiest direction's value by 0.15 eV on average (8% of the mean value), and by over 0.1 eV in 7 of 12, and the other direction's by 0.13 eV on average (6% of the mean value), and by over 0.1 eV in 3 of 11. One ordered boundary or interface at 0 K isn't a real one, which is more disordered and has many routes. ", "lab_check": "Too few measurements could be compared to pass or fail our migration barriers in conducting compounds. The mean error of r²SCAN was 1.56 eV for 3 loosely measured activation energies of guests in films of TiN (205% of their size, with all of ours too high). Such measurements disagree widely, and a film may have open gaps between its grains.", "clean_boundary": {"method": "r²SCAN", "crystal": "MnP type", "disorientation_deg": 62.13, "energy_J_m2": 0.279, "excess_volume_A": 0.04, "work_of_separation_J_m2": 3.16, "roomiest_hole_radius_A": 1.95, "roomiest_hole_radius_in_the_bulk_A": 1.93, "repeat_in_coincidence_cells": 1, "found_by": "A search of 854 trials on interatomic potentials, ranked by the learned PET-MAD, varied the grains' slide, the boundary's number of atoms and its repeat, at the crystal's composition. r²SCAN relaxed the lowest candidates, and this is the lowest of those that ended soundly, or the simplest that ties with it."}, "in_the_perfect_crystal": [{"defect": "Ge in place of Si, with one Si vacancy", "searched": {"PET-MAD": {"starts": 53, "forms": 38, "paths": 226}, "r²SCAN": {"forms": 15, "paths": 4, "further_tops_looked_at": 3}}, "forms": [{"form": "A", "Ge": {"neighbours_A": {"Ni": [2.31, 2.35, 2.36, 2.4, 2.44, 2.53], "Si": [2.62]}, "next_atom_beyond_those_A": 3.04, "Voronoi_volume_A3": 14.0, "from_the_nearest_Si_site_A": 0.14, "Bader_charge_e": 0.22}, "emptiest_Si_site_before_it_was_emptied": {"neighbours_A": {"Ni": [2.26, 2.31, 2.31, 2.36, 2.39, 2.39], "Si": [2.65, 2.65]}, "next_atom_beyond_those_A": 3.16, "Voronoi_volume_A3": 12.3}, "nearest_atom_to_that_site_now_A": 2.26, "Ge_to_that_A": 2.51, "over_the_lowest_form_eV": {"r²SCAN": 0.0}}, {"form": "B", "Ge": {"neighbours_A": {"Ni": [2.32, 2.32, 2.37, 2.45, 2.45, 2.47], "Si": [2.67, 2.67]}, "next_atom_beyond_those_A": 3.15, "Voronoi_volume_A3": 13.2, "from_the_nearest_Si_site_A": 0.12, "Bader_charge_e": 0.19}, "emptiest_Si_site_before_it_was_emptied": {"neighbours_A": {"Ni": [2.26, 2.31, 2.31, 2.36, 2.39, 2.39], "Si": [2.65, 2.65]}, "next_atom_beyond_those_A": 3.16, "Voronoi_volume_A3": 12.3}, "nearest_atom_to_that_site_now_A": 2.25, "Ge_to_that_A": 3.06, "over_the_lowest_form_eV": {"r²SCAN": 0.07}}, {"form": "C", "Ge": {"neighbours_A": {"Ni": [2.31, 2.36, 2.36, 2.43, 2.43, 2.44], "Si": [2.68, 2.68]}, "next_atom_beyond_those_A": 3.14, "Voronoi_volume_A3": 13.0, "from_the_nearest_Si_site_A": 0.01, "Bader_charge_e": 0.2}, "emptiest_Si_site_before_it_was_emptied": {"neighbours_A": {"Ni": [2.26, 2.31, 2.31, 2.36, 2.39, 2.39], "Si": [2.65, 2.65]}, "next_atom_beyond_those_A": 3.16, "Voronoi_volume_A3": 12.3}, "nearest_atom_to_that_site_now_A": 2.25, "Ge_to_that_A": 7.55, "over_the_lowest_form_eV": {"r²SCAN": 0.09}}, {"form": "D", "Ge": {"neighbours_A": {"Ni": [2.31, 2.35, 2.35, 2.41, 2.42, 2.43], "Si": [2.68, 2.74]}, "next_atom_beyond_those_A": 3.14, "Voronoi_volume_A3": 13.0, "from_the_nearest_Si_site_A": 0.02, "Bader_charge_e": 0.21}, "emptiest_Si_site_before_it_was_emptied": {"neighbours_A": {"Ni": [2.26, 2.31, 2.31, 2.36, 2.39, 2.39], "Si": [2.65, 2.65]}, "next_atom_beyond_those_A": 3.16, "Voronoi_volume_A3": 12.3}, "nearest_atom_to_that_site_now_A": 2.25, "Ge_to_that_A": 5.62, "over_the_lowest_form_eV": {"r²SCAN": 0.09}}], "main_hops": [{"hop": 1, "between_forms": ["A", "A"], "atoms_that_move_A": [["Ge", 2.37]], "Ge_at_the_top": {"neighbours_A": {"Ni": [2.17, 2.17]}, "next_atom_beyond_those_A": 2.71, "Voronoi_volume_A3": 15.2, "Bader_charge_e": 0.25}, "top_over_its_two_ends_eV": {"r²SCAN": [0.87, 0.87]}, "top_over_the_lowest_form_eV": {"r²SCAN": 0.87}}, {"hop": 2, "between_forms": ["A", "D"], "atoms_that_move_A": [["Si", 3.2]], "Si_at_the_top": {"neighbours_A": {"Ni": [2.17, 2.17, 2.19, 2.32], "Si": [2.3, 2.52]}, "next_atom_beyond_those_A": 2.89, "Voronoi_volume_A3": 13.0, "Bader_charge_e": 0.47}, "top_over_its_two_ends_eV": {"r²SCAN": [1.49, 1.4]}, "top_over_the_lowest_form_eV": {"r²SCAN": 1.49}}], "lowest_route_in_any_direction": {"hops_in_a_repeat": 14, "repeat_A": 3.35, "highest_hop": 2, "migration_barrier_eV": {"r²SCAN": 1.49, "PBEsol": 1.58, "RPBE": 1.38}}}], "at_the_boundary": [{"defect": "Ge in place of Si, with one Si vacancy", "searched": {"PET-MAD": {"starts": 89, "forms": 137, "paths": 1445}, "r²SCAN": {"forms": 79, "paths": 34, "further_tops_looked_at": 50}}, "forms": [{"form": "A", "Ge": {"height_A": 2.0, "neighbours_A": {"Ni": [2.29, 2.32, 2.35, 2.4, 2.44, 2.49], "Si": [2.62]}, "next_atom_beyond_those_A": 3.11, "Voronoi_volume_A3": 13.7, "from_the_nearest_Si_site_A": 0.67, "Bader_charge_e": 0.22}, "emptiest_Si_site_before_it_was_emptied": {"height_A": 3.84, "neighbours_A": {"Ni": [2.26, 2.29, 2.31, 2.36, 2.38, 2.38], "Si": [2.65, 2.69]}, "next_atom_beyond_those_A": 3.14, "Voronoi_volume_A3": 12.4}, "nearest_atom_to_that_site_now_A": 1.86, "Ge_to_that_A": 3.13, "over_the_lowest_form_eV": {"r²SCAN": 0.0}}, {"form": "B", "Ge": {"height_A": 3.75, "neighbours_A": {"Ni": [2.3, 2.33, 2.35, 2.4, 2.45, 2.5], "Si": [2.63]}, "next_atom_beyond_those_A": 3.09, "Voronoi_volume_A3": 13.8, "from_the_nearest_Si_site_A": 0.1, "Bader_charge_e": 0.22}, "emptiest_Si_site_before_it_was_emptied": {"height_A": 1.96, "neighbours_A": {"Ni": [2.22, 2.24, 2.3, 2.34, 2.38, 2.52], "Si": [2.61, 2.69]}, "next_atom_beyond_those_A": 3.15, "Voronoi_volume_A3": 12.2}, "nearest_atom_to_that_site_now_A": 2.14, "Ge_to_that_A": 2.59, "over_the_lowest_form_eV": {"r²SCAN": 0.02}}, {"form": "C", "Ge": {"height_A": 1.03, "neighbours_A": {"Ni": [2.32, 2.36, 2.4, 2.4, 2.41, 2.43], "Si": [2.57]}, "next_atom_beyond_those_A": 3.04, "Voronoi_volume_A3": 13.7, "from_the_nearest_Si_site_A": 0.13, "Bader_charge_e": 0.19}, "emptiest_Si_site_before_it_was_emptied": {"height_A": 1.96, "neighbours_A": {"Ni": [2.22, 2.24, 2.3, 2.34, 2.38, 2.52], "Si": [2.61, 2.69]}, "next_atom_beyond_those_A": 3.15, "Voronoi_volume_A3": 12.2}, "nearest_atom_to_that_site_now_A": 2.18, "Ge_to_that_A": 2.49, "over_the_lowest_form_eV": {"r²SCAN": 0.03}}, {"form": "D", "Ge": {"height_A": 0.92, "neighbours_A": {"Ni": [2.32, 2.35, 2.37, 2.41, 2.41, 2.43], "Si": [2.67, 2.69]}, "next_atom_beyond_those_A": 3.16, "Voronoi_volume_A3": 13.0, "from_the_nearest_Si_site_A": 0.11, "Bader_charge_e": 0.2}, "emptiest_Si_site_before_it_was_emptied": {"height_A": 3.84, "neighbours_A": {"Ni": [2.26, 2.29, 2.31, 2.36, 2.38, 2.38], "Si": [2.65, 2.69]}, "next_atom_beyond_those_A": 3.14, "Voronoi_volume_A3": 12.4}, "nearest_atom_to_that_site_now_A": 1.85, "Ge_to_that_A": 5.65, "over_the_lowest_form_eV": {"r²SCAN": 0.08}}, {"form": "E", "Ge": {"height_A": 1.0, "neighbours_A": {"Ni": [2.33, 2.35, 2.37, 2.42, 2.46, 2.46], "Si": [2.6, 2.64]}, "next_atom_beyond_those_A": 3.23, "Voronoi_volume_A3": 13.3, "from_the_nearest_Si_site_A": 0.11, "Bader_charge_e": 0.17}, "emptiest_Si_site_before_it_was_emptied": {"height_A": 1.96, "neighbours_A": {"Ni": [2.22, 2.24, 2.3, 2.34, 2.38, 2.52], "Si": [2.61, 2.69]}, "next_atom_beyond_those_A": 3.15, "Voronoi_volume_A3": 12.2}, "nearest_atom_to_that_site_now_A": 2.14, "Ge_to_that_A": 3.06, "over_the_lowest_form_eV": {"r²SCAN": 0.1}}, {"form": "F", "Ge": {"height_A": 1.88, "neighbours_A": {"Ni": [2.26, 2.29, 2.38, 2.38, 2.46, 2.56], "Si": [2.66]}, "next_atom_beyond_those_A": 3.09, "Voronoi_volume_A3": 14.0, "from_the_nearest_Si_site_A": 0.12, "Bader_charge_e": 0.22}, "emptiest_Si_site_before_it_was_emptied": {"height_A": 0.95, "neighbours_A": {"Ni": [2.31, 2.32, 2.33, 2.34, 2.36, 2.38], "Si": [2.59, 2.61]}, "next_atom_beyond_those_A": 3.15, "Voronoi_volume_A3": 12.4}, "nearest_atom_to_that_site_now_A": 2.25, "Ge_to_that_A": 2.5, "over_the_lowest_form_eV": {"r²SCAN": 0.34}}, {"form": "G", "Ge": {"height_A": 0.95, "neighbours_A": {"Ni": [2.35, 2.35, 2.39, 2.39, 2.4, 2.4], "Si": [2.6, 2.63]}, "next_atom_beyond_those_A": 3.21, "Voronoi_volume_A3": 12.9, "from_the_nearest_Si_site_A": 0.1, "Bader_charge_e": 0.17}, "emptiest_Si_site_before_it_was_emptied": {"height_A": 0.95, "neighbours_A": {"Ni": [2.31, 2.32, 2.33, 2.34, 2.36, 2.38], "Si": [2.59, 2.61]}, "next_atom_beyond_those_A": 3.15, "Voronoi_volume_A3": 12.4}, "nearest_atom_to_that_site_now_A": 2.27, "Ge_to_that_A": 3.25, "over_the_lowest_form_eV": {"r²SCAN": 0.48}}], "main_hops": [{"hop": 1, "between_forms": ["C", "F"], "atoms_that_move_A": [["Ge", 2.39]], "Ge_at_the_top": {"height_A": 1.48, "neighbours_A": {"Ni": [2.19, 2.2]}, "next_atom_beyond_those_A": 2.61, "Voronoi_volume_A3": 15.0, "Bader_charge_e": 0.24}, "top_over_its_two_ends_eV": {"r²SCAN": [1.11, 0.81]}, "top_over_the_lowest_form_eV": {"r²SCAN": 1.14}}, {"hop": 2, "between_forms": ["C", "one that isn't listed"], "atoms_that_move_A": [["Si", 3.04]], "Si_at_the_top": {"height_A": 1.34, "neighbours_A": {"Ni": [2.11, 2.11]}, "next_atom_beyond_those_A": 2.38, "Voronoi_volume_A3": 14.4, "Bader_charge_e": 0.68}, "top_over_the_lowest_form_eV": {"r²SCAN": 1.33}}, {"hop": 3, "between_forms": ["F", "one that isn't listed"], "atoms_that_move_A": [["Si", 1.68]], "Si_at_the_top": {"height_A": 1.12, "neighbours_A": {"Ni": [2.2, 2.2, 2.23, 2.38, 2.54], "Si": [2.32, 2.55]}, "next_atom_beyond_those_A": 2.94, "Voronoi_volume_A3": 12.8, "Bader_charge_e": 0.53}, "top_over_the_lowest_form_eV": {"r²SCAN": 1.34}}, {"hop": 4, "between_forms": ["one that isn't listed", "one that isn't listed"], "atoms_that_move_A": [["Si", 3.26]], "Si_at_the_top": {"height_A": 1.28, "neighbours_A": {"Ni": [2.19, 2.2, 2.23]}, "next_atom_beyond_those_A": 2.5, "Voronoi_volume_A3": 13.1, "Bader_charge_e": 0.52}, "top_over_the_lowest_form_eV": {"r²SCAN": 1.38}}, {"hop": 5, "between_forms": ["E", "G"], "atoms_that_move_A": [["Si", 2.45]], "Si_at_the_top": {"height_A": 1.28, "neighbours_A": {"Ni": [2.15, 2.18]}, "next_atom_beyond_those_A": 2.4, "Voronoi_volume_A3": 14.2, "Bader_charge_e": 0.6}, "top_over_its_two_ends_eV": {"r²SCAN": [1.28, 0.9]}, "top_over_the_lowest_form_eV": {"r²SCAN": 1.38}}], "lowest_route_along_[100]": {"hops_in_a_repeat": 44, "repeat_A": {"[100]": 5.11, "[01-1]": 6.5}, "highest_hop": 5, "migration_barrier_eV": {"r²SCAN": 1.38, "PBEsol": 1.4, "RPBE": 1.26}}, "lowest_route_along_[01-1]": {"hops_in_a_repeat": 44, "repeat_A": {"[100]": 5.11, "[01-1]": 6.5}, "highest_hop": 5, "migration_barrier_eV": {"r²SCAN": 1.38, "PBEsol": 1.4, "RPBE": 1.26}}}], "result": {"in the perfect crystal": {"migration_barrier_eV": {"r²SCAN": 1.49, "PBEsol": 1.58, "RPBE": 1.38}}, "along [100]": {"migration_barrier_eV": {"r²SCAN": 1.38, "PBEsol": 1.4, "RPBE": 1.26}}, "along [01-1]": {"migration_barrier_eV": {"r²SCAN": 1.38, "PBEsol": 1.4, "RPBE": 1.26}}, "segregation_energy_eV_negative_if_bound": {"r²SCAN": -0.24, "PBEsol": -0.27, "RPBE": -0.22}, "easiest_top_over_the_lowest_state_in_the_perfect_crystal_eV": {"r²SCAN": 1.15, "PBEsol": 1.13, "RPBE": 1.05}, "easiest_direction_less_the_perfect_crystal_eV": {"r²SCAN": -0.1, "PBEsol": -0.19, "RPBE": -0.12}, "agreement": "The methods agree on the sign. In r²SCAN, PBEsol and RPBE the migration barrier is lower along the boundary. They span 0.09 eV, or 47% of the largest.", "with_the_segregation_energy_counted": {"about": "That difference plus the segregation energy is the change in the activation energy of the flux that this defect carries, while it's dilute and in equilibrium with the perfect crystal. A strongly bound one soon fills its sites, and then gains less. Another defect may carry more.", "easiest_direction_less_the_perfect_crystal_eV": {"r²SCAN": -0.34, "PBEsol": -0.45, "RPBE": -0.34}, "agreement": "The methods agree on the sign. In r²SCAN, PBEsol and RPBE that flux has a lower activation energy along the boundary. They span 0.11 eV, or 24% of the largest."}, "log10_rates": {"about": "The common logarithm of (kT/h) exp(−E/kT), per second, with that migration barrier as E. The prefactor is assumed, and entropies and correlation are left out, so it may be off by a few powers of ten. It's for a defect that is already there.", "at_100_C": {"easiest direction": {"r²SCAN": -5.7, "PBEsol": -6.0, "RPBE": -4.1, "spread": 1.9}, "perfect crystal": {"r²SCAN": -7.2, "PBEsol": -8.4, "RPBE": -5.7, "spread": 2.7}}, "at_400_C": {"easiest direction": {"r²SCAN": 2.8, "PBEsol": 2.7, "RPBE": 3.7, "spread": 1.0}, "perfect crystal": {"r²SCAN": 2.0, "PBEsol": 1.3, "RPBE": 2.8, "spread": 1.5}}}}, "structures": {"of": "Ge in place of Si, with one Si vacancy, at the boundary, relaxed in r²SCAN", "cell_A": [[5.111, 6.4961, 0.0], [-5.111, 6.4961, 0.0], [0.0, 0.0, 28.746]], "boundary_at_z_A": 14.37, "symbols": "Ni Ni Ni Ni Ni Ni Ni Ni Si Si Si Si Si Si Si Si Si Si Si Si Si Si Si Si Ni Ni Ni Ni Ni Ni Ni Ni Ni Ni Ni Ni Ni Ni Ni Ni Ni Ni Ni Ni Ni Ni Ni Ni Ni Ni Ni Ni Ni Ni Ni Ni Ni Ni Ni Ni Ni Ni Ni Ni Ni Ni Ni Ni Ni Ni Ni Ni Ni Ni Ni Ni Ni Ni Ni Ni Ni Ni Ni Ni Ni Ni Ni Ni Ni Ni Ni Ni Ni Ni Ni Ni Si Si Si Si Si Si Si Si Si Si Si Si Si Si Si Si Si Si Si Si Si Si Si Si Si Si Si Si Si Si Si Si Si Si Si Si Si Si Si Si Si Si Si Si Si Si Si Si Si Si Si Si Si Si Si Si Si Si Si Si Si Si Ge", "lowest_form_A": [[1.28, 5.98, 0.0], [3.83, 2.73, 0.0], [3.83, 5.33, 0.0], [1.28, 2.09, 0.0], [1.28, 12.48, 0.0], [3.83, 9.23, 0.0], [3.83, 11.83, 0.0], [1.28, 8.58, 0.0], [4.71, 0.76, 0.95], [0.4, 4.01, 0.95], [2.26, 5.54, 1.96], [2.85, 2.29, 1.96], [4.82, 2.29, 26.79], [0.29, 5.54, 26.79], [2.96, 0.76, 27.8], [2.15, 4.01, 27.8], [4.71, 7.26, 0.95], [0.4, 10.51, 0.95], [2.26, 12.04, 1.96], [2.85, 8.79, 1.96], [4.82, 8.79, 26.79], [0.29, 12.04, 26.79], [2.96, 7.26, 27.8], [2.15, 10.51, 27.8], [1.22, 0.97, 2.7], [3.89, 4.22, 2.69], [3.8, 0.42, 3.08], [1.31, 3.67, 3.07], [3.86, 5.98, 5.59], [1.23, 2.74, 5.6], [3.76, 2.19, 5.97], [1.31, 5.43, 5.99], [1.26, 4.39, 8.65], [3.86, 1.16, 8.61], [1.28, 0.47, 8.67], [3.82, 3.73, 8.67], [1.24, 5.67, 11.25], [3.92, 2.38, 11.26], [3.79, 6.12, 11.7], [1.36, 2.84, 11.7], [3.89, 0.65, 14.23], [1.28, 3.89, 14.21], [1.35, 1.24, 14.49], [3.84, 4.5, 14.5], [3.9, 5.48, 17.05], [1.26, 2.24, 17.05], [1.34, 6.06, 17.39], [3.82, 2.82, 17.4], [1.25, 0.54, 19.93], [3.89, 3.79, 19.93], [1.33, 4.37, 20.27], [3.81, 1.12, 20.27], [3.88, 2.1, 22.8], [1.25, 5.34, 22.8], [3.81, 5.93, 23.14], [1.32, 2.68, 23.14], [3.88, 0.41, 25.67], [1.24, 3.66, 25.67], [1.34, 0.96, 26.05], [3.78, 4.21, 26.05], [1.21, 7.46, 2.7], [3.89, 10.72, 2.7], [3.79, 6.92, 3.07], [1.31, 10.17, 3.07], [3.86, 12.46, 5.62], [1.24, 9.23, 5.6], [3.77, 8.67, 5.96], [1.33, 11.93, 5.97], [1.21, 10.88, 8.5], [3.83, 7.64, 8.67], [1.25, 6.96, 8.7], [3.8, 10.24, 8.74], [1.29, 12.09, 11.26], [3.97, 8.77, 11.3], [3.86, 12.73, 11.72], [1.37, 9.38, 11.69], [3.9, 7.14, 14.18], [1.28, 10.4, 14.18], [1.34, 7.74, 14.54], [3.81, 10.98, 14.57], [3.89, 11.98, 17.06], [1.26, 8.73, 17.05], [1.34, 12.56, 17.39], [3.82, 9.31, 17.38], [1.26, 7.03, 19.93], [3.89, 10.28, 19.93], [1.33, 10.87, 20.27], [3.81, 7.62, 20.27], [3.88, 8.59, 22.8], [1.25, 11.84, 22.8], [3.81, 12.42, 23.14], [1.32, 9.18, 23.14], [3.88, 6.91, 25.67], [1.24, 10.15, 25.67], [1.34, 7.46, 26.05], [3.78, 10.7, 26.05], [0.34, 5.6, 3.88], [4.75, 2.36, 3.87], [2.89, 4.05, 4.8], [2.2, 0.8, 4.81], [4.79, 4.12, 6.68], [0.28, 0.86, 6.7], [2.94, 5.71, 7.72], [2.15, 2.45, 7.71], [4.74, 5.7, 9.6], [0.41, 2.46, 9.6], [2.82, 4.27, 10.59], [2.34, 0.98, 10.57], [5.48, 1.03, 12.47], [2.19, 5.85, 13.39], [2.98, 2.6, 13.38], [0.4, 5.78, 15.31], [4.77, 2.55, 15.31], [2.93, 0.93, 16.28], [2.24, 4.18, 16.27], [4.77, 0.87, 18.18], [0.38, 4.12, 18.18], [2.21, 2.48, 19.14], [2.94, 5.73, 19.14], [0.38, 2.43, 21.06], [4.76, 5.67, 21.06], [2.2, 0.79, 22.02], [2.93, 4.04, 22.02], [0.38, 0.73, 23.94], [4.75, 3.98, 23.94], [2.91, 2.34, 24.89], [2.21, 5.59, 24.89], [0.35, 12.1, 3.87], [4.75, 8.85, 3.86], [2.91, 10.54, 4.81], [2.19, 7.29, 4.8], [4.8, 10.58, 6.76], [0.29, 7.36, 6.71], [2.95, 12.16, 7.75], [2.17, 8.94, 7.72], [4.63, 12.21, 9.63], [0.46, 9.03, 9.59], [2.31, 7.57, 10.58], [-0.27, 10.73, 12.41], [5.49, 7.4, 12.42], [2.25, 12.32, 13.34], [2.95, 9.09, 13.37], [0.4, 12.29, 15.29], [4.77, 9.03, 15.29], [2.94, 7.42, 16.27], [2.22, 10.67, 16.27], [4.77, 7.37, 18.18], [0.38, 10.62, 18.18], [2.22, 8.98, 19.14], [2.93, 12.23, 19.14], [0.38, 8.92, 21.06], [4.76, 12.17, 21.06], [2.21, 7.29, 22.02], [2.93, 10.54, 22.02], [0.38, 7.23, 23.94], [4.75, 10.48, 23.94], [2.91, 8.84, 24.89], [2.21, 12.08, 24.89], [-0.38, 4.22, 12.37]], "top_of_the_easiest_route_A": [[1.28, 5.98, 0.0], [3.83, 2.73, 0.0], [3.83, 5.33, 0.0], [1.28, 2.09, 0.0], [1.28, 12.48, 0.0], [3.83, 9.23, 0.0], [3.83, 11.83, 0.0], [1.28, 8.58, 0.0], [4.71, 0.76, 0.95], [0.4, 4.01, 0.95], [2.26, 5.54, 1.96], [2.85, 2.29, 1.96], [4.82, 2.29, 26.79], [0.29, 5.54, 26.79], [2.96, 0.76, 27.8], [2.15, 4.01, 27.8], [4.71, 7.26, 0.95], [0.4, 10.51, 0.95], [2.26, 12.04, 1.96], [2.85, 8.79, 1.96], [4.82, 8.79, 26.79], [0.29, 12.04, 26.79], [2.96, 7.26, 27.8], [2.15, 10.51, 27.8], [1.22, 0.97, 2.69], [3.89, 4.22, 2.69], [3.79, 0.42, 3.08], [1.31, 3.67, 3.08], [3.87, 5.98, 5.59], [1.24, 2.72, 5.6], [3.79, 2.15, 5.95], [1.31, 5.4, 5.94], [1.22, 4.44, 8.46], [3.86, 1.19, 8.48], [1.32, 0.6, 8.81], [3.8, 3.85, 8.75], [1.18, 6.07, 11.26], [3.88, 2.95, 11.14], [3.79, 5.59, 11.66], [1.39, 2.32, 11.68], [3.89, 0.36, 14.4], [1.3, 3.63, 14.35], [1.3, 1.06, 14.46], [3.89, 4.24, 14.28], [3.9, 5.46, 17.06], [1.22, 2.21, 17.01], [1.34, 5.98, 17.43], [3.8, 2.74, 17.47], [1.25, 0.49, 19.96], [3.87, 3.74, 19.96], [1.32, 4.33, 20.27], [3.8, 1.08, 20.27], [3.87, 2.08, 22.81], [1.24, 5.33, 22.81], [3.8, 5.91, 23.15], [1.32, 2.67, 23.14], [3.87, 0.41, 25.67], [1.24, 3.66, 25.67], [1.34, 0.96, 26.06], [3.78, 4.21, 26.05], [1.22, 7.47, 2.69], [3.89, 10.71, 2.69], [3.79, 6.92, 3.07], [1.32, 10.17, 3.07], [3.86, 12.47, 5.61], [1.24, 9.22, 5.6], [3.79, 8.64, 5.94], [1.32, 11.9, 5.95], [1.25, 10.92, 8.48], [3.86, 7.69, 8.49], [1.29, 7.08, 8.79], [3.79, 10.34, 8.81], [1.26, 12.62, 11.3], [3.86, 9.31, 11.3], [3.74, 12.03, 11.73], [1.22, 8.8, 11.79], [3.85, 6.94, 14.36], [1.25, 10.17, 14.3], [1.27, 7.61, 14.45], [3.82, 10.82, 14.33], [3.88, 11.94, 17.02], [1.23, 8.69, 17.08], [1.31, 12.48, 17.41], [3.79, 9.25, 17.42], [1.25, 6.99, 19.96], [3.87, 10.24, 19.95], [1.32, 10.83, 20.29], [3.8, 7.58, 20.29], [3.88, 8.58, 22.81], [1.24, 11.82, 22.81], [3.8, 12.41, 23.14], [1.32, 9.16, 23.15], [3.87, 6.9, 25.67], [1.24, 10.15, 25.67], [1.34, 7.46, 26.05], [3.78, 10.7, 26.05], [0.34, 5.6, 3.86], [4.76, 2.36, 3.86], [2.92, 4.03, 4.8], [2.19, 0.78, 4.8], [4.76, 4.1, 6.7], [0.35, 0.84, 6.73], [2.92, 5.74, 7.68], [2.18, 2.49, 7.69], [4.74, 5.8, 9.59], [0.38, 2.54, 9.62], [2.18, 4.21, 10.52], [2.96, 0.94, 10.6], [0.26, 4.18, 12.42], [4.16, 2.08, 13.09], [0.42, 5.59, 15.32], [4.7, 2.39, 15.41], [2.83, 0.86, 16.29], [2.34, 4.09, 16.25], [4.78, 0.79, 18.2], [0.35, 4.06, 18.18], [2.17, 2.44, 19.14], [2.94, 5.69, 19.15], [0.37, 2.39, 21.06], [4.75, 5.63, 21.06], [2.2, 0.78, 22.03], [2.92, 4.03, 22.03], [0.37, 0.72, 23.95], [4.74, 3.97, 23.95], [2.9, 2.34, 24.9], [2.21, 5.58, 24.9], [0.35, 12.1, 3.85], [4.76, 8.85, 3.86], [2.92, 10.52, 4.8], [2.18, 7.27, 4.8], [4.74, 10.59, 6.72], [0.35, 7.34, 6.72], [2.93, 12.23, 7.7], [2.18, 8.97, 7.69], [4.7, 12.3, 9.64], [0.39, 9.03, 9.6], [2.22, 10.66, 10.57], [2.83, 7.43, 10.57], [0.3, 10.78, 12.35], [4.9, 7.49, 12.46], [2.17, 12.21, 13.43], [2.94, 8.88, 13.4], [0.39, 12.12, 15.28], [4.72, 8.91, 15.29], [2.85, 7.37, 16.31], [2.26, 10.6, 16.27], [4.78, 7.33, 18.2], [0.35, 10.57, 18.21], [2.19, 8.94, 19.16], [2.92, 12.18, 19.13], [0.37, 8.88, 21.06], [4.75, 12.13, 21.06], [2.2, 7.27, 22.04], [2.92, 10.52, 22.04], [0.37, 7.22, 23.95], [4.75, 10.46, 23.95], [2.9, 8.83, 24.9], [2.21, 12.08, 24.9], [2.13, 5.68, 13.39]]}, "run_times": ["search for forms and paths on the learned potential PET-MAD (159 atoms): 6,315 s on 16 vCPUs (AMD EPYC).", "r²SCAN relaxations of forms, paths and saddles in the DFT code, 36 runs (159 atoms): 13 to 191 s each on one H100.", "force constants on the learned potential PET-MAD, from which DFT's optimiser starts, 32 runs (159 atoms): 58 to 353 s each on 8 vCPUs (AMD EPYC, Intel Xeon).", "search for forms and paths on the learned potential PET-MAD, 18 runs (95 to 159 atoms): 2 to 1,176 s each on 8 vCPUs (AMD EPYC, Intel Xeon).", "r²SCAN single point, with a search for lower electronic states, in the DFT code, 12 runs (159 atoms): 44 to 58 s each on one H100.", "PBEsol stresses of the perfect crystal, for its lattice, in the DFT code (8 atoms): 54 s on 16 vCPUs (AMD EPYC).", "PBEsol single point, with a search for lower electronic states, in the DFT code, 4 runs (159 atoms): 21 to 24 s each on one H100.", "RPBE stresses of the perfect crystal, for its lattice, in the DFT code (8 atoms): 49 s on 16 vCPUs (AMD EPYC).", "RPBE single point, with a search for lower electronic states, in the DFT code, 5 runs (159 to 160 atoms): 20 to 24 s each on one H100.", "r²SCAN single point, with a search for lower electronic states, in the DFT code (160 atoms): 42 s on one H200.", "PBEsol single point, with a search for lower electronic states, in the DFT code (160 atoms): 29 s on one H200.", "r²SCAN relaxations of forms, paths and saddles in the DFT code, 18 runs (95 atoms): 161 to 779 s each on 8 vCPUs (AMD EPYC 9755).", "r²SCAN single point, with a search for lower electronic states, in the DFT code, 7 runs (95 to 96 atoms): 413 to 676 s each on 8 vCPUs (AMD EPYC, AMD EPYC 9755).", "PBEsol single point, with a search for lower electronic states, in the DFT code, 3 runs (95 to 96 atoms): 172 to 403 s each on 8 vCPUs (AMD EPYC, AMD EPYC 9755).", "RPBE single point, with a search for lower electronic states, in the DFT code, 3 runs (95 to 96 atoms): 156 to 243 s each on 8 vCPUs (AMD EPYC, AMD EPYC 9755)."]}